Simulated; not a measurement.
{"formula": "Bi6TeO12", "space_group": "R-3", "property": "Seebeck coefficient against doping and temperature", "of": {"carriers": "holes"}, "method": {"name": "Boltzmann equation at a constant relaxation time, on HSE06's bands with spin–orbit coupling, as our own script fitted them to its levels and r²SCAN's", "program": "The DFT code and BoltzTraP2 26.3.1"}, "notes": ["BoltzTraP2 interpolated the bands from 217 k-points that symmetry leaves distinct, and misses further points near the edges by about 1 meV.", "Each mass is that of one parabolic band with as many holes and the same conductivity or Seebeck coefficient.", "The values without an axis are for grains of all orientations side by side.", "While one sign of carrier conducts, the coefficient depends on how the relaxation time changes with energy, and not on its length. The second set of values has scattering in proportion to the density of states, which in doped crystals missed measurements by more, nearly always falling short, and sometimes had the wrong sign.", "Doping only moves the Fermi level in the static crystal's bands, which is crude at 10²¹ per cm³. Phonon drag and polarons are left out, and whether the crystal can be so doped or so heated isn't calculated.", "The remaining notes are on the crystal's structure and ground state.", "With spin–orbit coupling a gap in r²SCAN is usually too narrow, so it needn't be nearer the real one than the gap without."], "caution": "Some of these results are doubtful; see the notes after them.", "structure": {"cell": {"a": 10.501, "c": 9.341}, "sites": [["Bi", "18f", 0.046, 0.236, 0.6573], ["Te", "3a", 0, 0, 0], ["O", "18f", 0.0413, 0.1704, 0.8846], ["O", "18f", 0.0386, 0.1999, 0.3895]], "relaxed_in": "r²SCAN", "starting_structure": "a calculated one from the Open Quantum Materials Database"}, "values": {"net_doping_per_cm3": [1e+18, 1e+19, 1e+20, 1e+21], "seebeck_coefficient_microvolt_per_K": {"300 K": [641, 443, 250, 93], "600 K": [732, 534, 337, 152], "900 K": [777, 578, 380, 187]}, "seebeck_coefficient_with_scattering_by_density_of_states_microvolt_per_K": {"300 K": [576, 379, 188, 32], "600 K": [668, 470, 273, 94], "900 K": [722, 524, 327, 139]}, "seebeck_coefficient_by_axis_microvolt_per_K": {"a": {"300 K": [632, 434, 240, 80], "600 K": [724, 526, 330, 149], "900 K": [776, 578, 380, 190]}, "c": {"300 K": [656, 458, 265, 108], "600 K": [742, 544, 346, 156], "900 K": [777, 579, 381, 184]}}, "conductivity_over_relaxation_time_1e18_per_ohm_m_s": {"300 K": [0.015, 0.15, 1.5, 12], "600 K": [0.011, 0.11, 1.1, 9.3], "900 K": [0.0085, 0.084, 0.83, 7.4]}, "conductivity_over_relaxation_time_by_axis_1e18_per_ohm_m_s": {"a": {"300 K": [0.014, 0.14, 1.4, 9.7], "600 K": [0.0096, 0.096, 0.94, 7.6], "900 K": [0.0071, 0.071, 0.7, 6.2]}, "c": {"300 K": [0.017, 0.17, 1.7, 16], "600 K": [0.014, 0.14, 1.4, 13], "900 K": [0.011, 0.11, 1.1, 9.9]}}, "fermi_level_below_the_valence_band_top_eV": {"300 K": [-0.13, -0.07, 0.0, 0.09], "600 K": [-0.32, -0.2, -0.08, 0.06], "900 K": [-0.54, -0.36, -0.18, 0.01]}, "conductivity_mass_in_electron_masses": {"300 K": [1.9, 1.9, 1.9, 2.4], "600 K": [2.5, 2.5, 2.6, 3.0], "900 K": [3.3, 3.3, 3.4, 3.8]}, "seebeck_mass_in_electron_masses": {"300 K": [3.1, 3.1, 3.1, 3.3], "600 K": [3.2, 3.2, 3.2, 3.1], "900 K": [3.0, 3.0, 3.0, 2.9]}, "highest_power_factor_over_relaxation_time_1e10_W_per_m_K2_s": {"300 K": 12, "600 K": 22, "900 K": 26}, "doping_at_that_power_factor_per_cm3": {"300 K": 4e+20, "600 K": 7e+20, "900 K": 1e+21}, "seebeck_coefficient_at_that_power_factor_microvolt_per_K": {"300 K": 149, "600 K": 175, "900 K": 187}, "gap_of_these_bands_eV": 3.35}, "ground_state": {"method": "r²SCAN", "program": "dft", "energy_above_hull_meV_per_atom": 12, "magnetic_order": "none"}, "notes_on_the_results": {"notes": ["The bands are r²SCAN's, corrected by a fit to HSE06's own levels at 36 k-points. Near the edges the fit misses a point that is left out of it by about 6 meV, on average.", "The bands have a gap of 3.35 eV, against a gap of 2.69 eV in r²SCAN with spin–orbit coupling.", "Within 0.3 eV of their top, the valence bands have maxima at a point near k = (0, 0, 0.9) (2 valleys), at a point near k = (0, 0, 1) (2 valleys, 0.13 eV lower) and at a point near k = (0.42, −0.38, 0.05) (6 valleys, 0.27 eV lower). Here k is in the reciprocal axes of the conventional cell. Valleys with a barrier of under 15 meV between them count as one.", "The highest power factor is sought among the dopings of 10¹⁷ to 10²¹ per cm³ that give the coefficient the carriers' own sign, and leave the Fermi level within 0.5 eV of the gap. At 900 K it is still rising at one of those limits.", "The remaining notes are on the crystal's structure and ground state.", "Without spin–orbit coupling, a wide gap in r²SCAN of an oxide of Bi is typically within about 10% of the measured edge of absorption."], "on_the_method": {"known_error": "In our only tests with gaps over 1 eV in r²SCAN, on three oxides and TiCoSb, whose gaps reach 2.2 eV, it fell short of all 14 measured coefficients, typically by a third."}}, "run_times": {"this_property": ["r²SCAN+SOC single point with band energies, 7 runs (19 atoms, 54 k-points): from 16 s (bands at 6 k-points) to 45 s (bands at 59 k-points) on 16 vCPUs (AMD EPYC), summing to 3.6 min.", "Gaussian-process model of a hybrid's correction to the bands, 3 runs: 1 to 2 s each on 4 vCPUs (AMD EPYC), summing to 5 s.", "HSE06+SOC single point with band energies, 5 runs (19 atoms, 3×3×3 k-mesh, bands at 6 k-points, light settings): 92 s to 2.0 min each on 32 vCPUs (AMD EPYC), summing to 8.9 min.", "BoltzTraP2, band interpolation and Boltzmann transport (19 atoms, 11 bands, 217 irreducible k-points): 4 s on 4 vCPUs (AMD EPYC).", "BoltzTraP2, band interpolation and search for valleys (19 atoms, 11 bands, 217 irreducible k-points): 2 s on 4 vCPUs (AMD EPYC).", "Together these used 5.7 vCPU-hours."]}}